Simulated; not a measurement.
{"formula": "Ba5V5O14", "space_group": "C2/m", "property": "phonon spectrum", "method": {"name": "harmonic phonons by finite displacements in r²SCAN+U", "program": "Our DFT code for the forces and phonopy 4.13 for the interpolation, with our own scripts for the force constants and sums", "known_error": "In our tests of r²SCAN, 11 of 136 crystals with a measured structure had an imaginary mode, and in 7 crystals whose lowest mode was at 20i to 73i cm⁻¹, VASP's lay within 9 cm⁻¹ of it."}, "notes": ["The force constants are from frozen waves at 6 distinct wavevectors, on a superlattice that is at least 11 Å across.", "The LO–TO splitting is from Born charges and ε∞ found by perturbation theory in our DFT code with PBEsol+U, on the crystal as relaxed in PBEsol+U, with a U of 2.4 eV on V, so the longitudinal modes and the highest frequency are less sure than the rest.", "The optical frequencies at Γ are without the shift of the longitudinal modes.", "The zone's boundary is listed only where a wave doubles the cell.", "The dispersion's lines are in the reciprocal axes of the conventional cell, and run from Γ up to the wave that doubles the primitive cell. A point with * is interpolated, which is least sure for the lowest branches, and can make a real mode imaginary. At ζ = 0 the longitudinal modes have their shift for that direction.", "A negative frequency is an imaginary one.", "Wavevectors q are in the reciprocal axes of the conventional cell.", "The remaining notes are on the crystal's structure and ground state.", "In our tests on oxides, the gap in r²SCAN with a U missed measured ones by 0.5 eV on average, and was about as often too wide as too narrow.", "r²SCAN+U can choose the wrong magnetic order, or give one to a crystal that really has none.", "With a U, an order of the d orbitals can distort a crystal far more than it really does."], "caution": "Some of these results are doubtful; see the notes after them.", "structure": {"cell": {"a": 10.06, "b": 5.773, "c": 12.056, "beta": 90.17}, "sites": [["Ba", "2a", 0, 0, 0], ["Ba", "4i", 0.3331, 0, 0.5701], ["Ba", "4i", 0.3337, 0, 0.2395], ["V", "2c", 0, 0, 0.5], ["V", "4i", 0.0019, 0, 0.2873], ["V", "4i", 0.3324, 0, 0.8689], ["O", "4i", 0.1545, 0, 0.3963], ["O", "4i", 0.1696, 0, 0.816], ["O", "4i", 0.3332, 0, 0.0091], ["O", "8j", 0.0761, 0.2268, 0.6016], ["O", "8j", 0.0861, 0.2554, 0.1839]], "relaxed_in": "r²SCAN+U (U = 1 eV on V)", "starting_structure": "a calculated one from the Materials Project"}, "values": {"has_imaginary_modes": true, "most_imaginary_frequency_cm-1": -44, "most_imaginary_at": "q = (1, 0, 0)", "highest_frequency_cm-1": 921, "optical_frequencies_at_gamma_cm-1": [-11, -7, 67, 75, 77, 78, 99, 100, 109, 112, 113, 115, 117, 121, 126, 133, 137, 143, 144, 146, 152, 152, 160, 167, 168, 171, 184, 202, 209, 209, 213, 223, 257, 261, 300, 323, 329, 331, 331, 332, 336, 349, 353, 356, 360, 363, 376, 377, 378, 385, 408, 410, 413, 449, 477, 485, 486, 494, 501, 588, 614, 663, 691, 737, 737, 740, 740, 856, 859], "highest_longitudinal_frequency_at_gamma_cm-1": 912, "frequencies_at_zone_boundary_cm-1": {"q = (1, 0, 0)": [-44, 31, 49, 72, 81, 84, 90, 92, 95, 97, 97, 101, 108, 117, 118, 120, 121, 129, 130, 135, 149, 155, 164, 168, 176, 177, 182, 202, 202, 207, 208, 215, 224, 226, 242, 242, 267, 283, 306, 310, 310, 320, 336, 346, 347, 351, 356, 359, 365, 373, 380, 384, 385, 404, 413, 425, 442, 443, 464, 487, 524, 533, 584, 589, 621, 635, 745, 746, 768, 782, 842, 845], "q = (1, 0, 1/2)": [-44, 37, 52, 75, 82, 87, 89, 93, 96, 103, 104, 105, 106, 108, 111, 113, 120, 126, 134, 138, 147, 159, 166, 168, 170, 176, 178, 197, 202, 209, 215, 218, 218, 227, 238, 245, 267, 278, 307, 310, 312, 331, 332, 348, 349, 351, 357, 359, 367, 373, 376, 379, 384, 404, 413, 425, 442, 446, 464, 487, 524, 533, 587, 588, 625, 627, 745, 746, 768, 780, 842, 845], "q = (0, 0, 1/2)": [-13, -6, 34, 34, 41, 52, 64, 88, 90, 91, 101, 108, 109, 110, 119, 119, 122, 123, 137, 137, 142, 142, 142, 149, 156, 160, 169, 174, 174, 192, 202, 208, 209, 215, 223, 257, 261, 301, 321, 329, 330, 331, 332, 336, 349, 354, 357, 361, 362, 376, 377, 381, 386, 408, 410, 413, 449, 486, 486, 494, 501, 524, 598, 614, 686, 687, 737, 737, 740, 740, 856, 921], "q = (1/2, 1/2, 1/2)": [31, 51, 75, 76, 81, 86, 87, 90, 100, 102, 102, 103, 106, 108, 113, 121, 124, 127, 135, 149, 156, 161, 168, 172, 175, 179, 199, 202, 212, 213, 218, 224, 230, 238, 243, 244, 262, 277, 309, 310, 315, 327, 336, 347, 349, 353, 354, 364, 367, 371, 380, 387, 391, 406, 413, 423, 444, 454, 469, 491, 528, 530, 577, 583, 622, 623, 744, 745, 770, 781, 842, 845], "q = (1/2, 1/2, 0)": [31, 49, 73, 74, 78, 87, 89, 90, 94, 97, 98, 106, 108, 117, 119, 120, 125, 130, 132, 142, 160, 161, 164, 169, 178, 181, 203, 205, 207, 212, 219, 220, 228, 242, 242, 248, 261, 283, 307, 309, 314, 326, 330, 345, 347, 353, 354, 368, 373, 373, 384, 385, 390, 406, 414, 422, 440, 454, 469, 491, 529, 530, 575, 580, 621, 629, 744, 745, 770, 783, 842, 844]}, "dispersion_cm-1": {"(ζ, 0, 0)": {"ζ = 0": [-11, 0, 0, 0, 12, 67, 75, 77, 82, 99, 100, 109, 112, 113, 115, 117, 121, 126, 133, 137, 144, 146, 151, 152, 152, 160, 167, 171, 184, 194, 202, 209, 209, 213, 223, 257, 261, 300, 323, 330, 331, 331, 332, 336, 349, 353, 356, 360, 368, 376, 377, 378, 385, 408, 410, 413, 449, 477, 485, 486, 501, 521, 588, 615, 663, 691, 737, 739, 740, 749, 856, 859], "ζ = 1/2*": [-2, 23, 39, 48, 72, 78, 83, 87, 88, 98, 102, 105, 109, 109, 114, 124, 126, 127, 129, 134, 149, 151, 153, 163, 163, 170, 171, 184, 188, 197, 206, 211, 215, 221, 224, 258, 261, 288, 316, 320, 324, 326, 334, 342, 347, 355, 356, 358, 366, 375, 375, 383, 386, 407, 413, 419, 446, 460, 475, 487, 507, 537, 580, 604, 640, 660, 741, 743, 754, 770, 842, 854], "ζ = 1": [-44, 31, 49, 72, 81, 84, 90, 92, 95, 97, 97, 101, 108, 117, 118, 120, 121, 129, 130, 135, 149, 155, 164, 168, 176, 177, 182, 202, 202, 207, 208, 215, 224, 226, 242, 242, 267, 283, 306, 310, 310, 320, 336, 346, 347, 351, 356, 359, 365, 373, 380, 384, 385, 404, 413, 425, 442, 443, 464, 487, 524, 533, 584, 589, 621, 635, 745, 746, 768, 782, 842, 845]}, "(0, ζ, 0)": {"ζ = 0": [-7, 0, 0, 0, 14, 67, 75, 78, 84, 99, 100, 109, 112, 113, 115, 117, 121, 126, 133, 137, 143, 146, 148, 152, 157, 160, 168, 171, 184, 195, 202, 209, 209, 213, 223, 257, 261, 300, 323, 329, 331, 332, 332, 336, 349, 353, 357, 363, 368, 376, 377, 378, 385, 408, 410, 413, 449, 477, 485, 494, 501, 516, 588, 615, 663, 691, 737, 739, 740, 754, 856, 859], "ζ = 1/2*": [36, 47, 56, 73, 80, 82, 85, 90, 93, 97, 102, 105, 110, 114, 119, 124, 130, 136, 141, 155, 158, 163, 171, 177, 179, 181, 183, 193, 202, 211, 212, 224, 230, 240, 242, 247, 262, 283, 306, 314, 316, 327, 339, 341, 351, 353, 356, 359, 365, 379, 386, 387, 388, 408, 414, 425, 434, 457, 466, 495, 526, 547, 566, 577, 618, 630, 747, 749, 766, 781, 842, 844], "ζ = 1": [-44, 31, 49, 72, 81, 84, 90, 92, 95, 97, 97, 101, 108, 117, 118, 120, 121, 129, 130, 135, 149, 155, 164, 168, 176, 177, 182, 202, 202, 207, 208, 215, 224, 226, 242, 242, 267, 283, 306, 310, 310, 320, 336, 346, 347, 351, 356, 359, 365, 373, 380, 384, 385, 404, 413, 425, 442, 443, 464, 487, 524, 533, 584, 589, 621, 635, 745, 746, 768, 782, 842, 845]}, "(0, 0, ζ)": {"ζ = 0": [-11, -7, 0, 0, 0, 67, 75, 77, 78, 99, 100, 109, 112, 113, 115, 117, 121, 126, 133, 137, 143, 144, 152, 152, 160, 167, 168, 171, 173, 184, 202, 209, 209, 217, 223, 257, 261, 300, 323, 329, 331, 331, 332, 336, 349, 353, 356, 360, 363, 376, 377, 379, 385, 408, 410, 413, 449, 485, 486, 494, 501, 524, 600, 615, 677, 691, 737, 737, 739, 740, 856, 912], "ζ = 1/4*": [-12, -6, 19, 21, 41, 55, 63, 84, 86, 96, 101, 109, 111, 111, 117, 118, 121, 125, 135, 137, 143, 143, 150, 153, 156, 157, 168, 171, 180, 184, 202, 208, 209, 218, 223, 257, 261, 300, 322, 329, 331, 331, 332, 336, 349, 353, 357, 361, 362, 376, 377, 380, 385, 408, 410, 413, 449, 485, 486, 494, 501, 524, 599, 614, 681, 690, 737, 737, 740, 740, 856, 917], "ζ = 1/2": [-13, -6, 34, 34, 41, 52, 64, 88, 90, 91, 101, 108, 109, 110, 119, 119, 122, 123, 137, 137, 142, 142, 142, 149, 156, 160, 169, 174, 174, 192, 202, 208, 209, 215, 223, 257, 261, 301, 321, 329, 330, 331, 332, 336, 349, 354, 357, 361, 362, 376, 377, 381, 386, 408, 410, 413, 449, 486, 486, 494, 501, 524, 598, 614, 686, 687, 737, 737, 740, 740, 856, 921]}}, "density_of_states": {"bin_width_cm-1": 50, "percent_of_modes": [3, 10, 14, 12, 9, 4, 10, 11, 5, 4, 3, 3, 3, 1, 3, 3, 2, 1, 0], "percent_imaginary": 0.2}, "mean_frequency_cm-1": null, "zero_point_energy_meV_per_atom": null, "vibrational_entropy_J_per_K_mol_atoms": null, "isochoric_heat_capacity_J_per_K_mol_atoms": null}, "ground_state": {"method": "r²SCAN+U", "program": "our DFT code", "energy_above_hull_meV_per_atom": 3, "magnetic_order": "ferromagnetic", "kind_of_order_is_decided_in_this_method": false}, "notes_on_the_results": {"notes": ["There are imaginary modes at 4 of the 6 wavevectors that were calculated. The lowest calculated mode is 44i cm⁻¹ at the zone-boundary point q = (1, 0, 0). It has 54% of its kinetic energy on O, 36% on Ba and 10% on V. O moves furthest. So the crystal would distort at 0 K, unless zero-point motion prevents it. Heat can make such a structure stable, which harmonic phonons can't show.", "The sums over the modes don't count as values, since they need every mode to be real. With every imaginary mode, which is 0.2% of all, taken as a real one of the same size, the sums over the zone give a mean frequency of 308 cm⁻¹, a zero-point energy of 57.2 meV per atom, and at 298 K an entropy of 24.5 and a heat capacity of 20.2 J/(K·mol of atoms). The lowest gap in the spectrum runs from 391 to 401 cm⁻¹.", "The forces are those of its calculated ferromagnetic order at 0 K.", "Its d or f orbitals are ordered, and how its modes split depends on which of their states the search found.", "The remaining notes are on the crystal's structure and ground state.", "The crystal's structure is within 0.1 Å of space group P-3m1.", "The crystal's relaxation began in space group P-3m1 with 24 atoms in the primitive cell, and didn't keep that symmetry.", "The lowest calculated mixture of competing phases rests on the fitted energy of V, with which that metal's compounds are usually off by 0.1 eV for each of its atoms, and seldom by over 0.3. Alloys and other metal-rich compounds of V are left out in r²SCAN+U, and one of them might lower the mixture.", "The magnetic order is undecided, since the lowest states are too close to rank with confidence."]}, "run_times": {"this_property": ["Our DFT code, r²SCAN+U single point, 193 runs (spin-polarised): from 51 s (24 atoms, 192 k-points) to 15 min (48 atoms, 96 k-points) on 16 vCPUs, summing to 16 h.", "Our DFT code, PBEsol+U single point, 8 runs (24 atoms, spin-polarised): from 11 s (16 k-points, light settings) to 44 s (30 k-points) on 4 vCPUs (AMD EPYC), summing to 2.8 min.", "Our DFT code, PBEsol+U single point (24 atoms, 128 k-points, spin-polarised): 21 s on 16 vCPUs (AMD EPYC).", "Our DFT code, PBEsol+U search for the lowest filling of the orbitals, 2 runs (24 atoms, 9 k-points, spin-polarised, light settings): 13 s to 2.6 min each on 4 vCPUs (AMD EPYC).", "Our DFT code, PBEsol+U relaxation, 2 runs (24 atoms, spin-polarised): 19 s (120 k-points, 2 steps) and 27 s (50 k-points, 8 steps) on 16 vCPUs (AMD EPYC).", "Our DFT code, PBEsol+U single point with band energies, 2 runs (24 atoms, 120 k-points, spin-polarised): 29 s (bands at 37 k-points) and 50 s (bands at 125 k-points) on 16 vCPUs (AMD EPYC).", "Our DFT code, PBEsol+U DFPT permittivity and Born charges with their ground state (24 atoms, 120 k-points, 240-point k-mesh for the field's response in a reduced basis, spin-polarised): 13 min on 32 vCPUs (AMD EPYC).", "phonopy, phonon spectrum and thermal properties from given force constants (24 atoms): 10 s on 4 vCPUs (AMD EPYC).", "phonopy, phonon density of states from given force constants (24 atoms): 4 s on 4 vCPUs (AMD EPYC).", "phonopy, phonon dispersion from given force constants (24 atoms): 2 s on 4 vCPUs (AMD EPYC).", "Together these used 260 vCPU-hours."]}}